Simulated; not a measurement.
{"film": "amorphous In–Ga–Zn oxide (In:Ga:Zn = 3:1:2)", "defect": "an oxygen vacancy", "method": "Plane-wave PAW DFT in VASP 6.6.1, with the potentials In_d, Ga_d_GW, Zn, O and H, at 450 eV, in a periodic amorphous cell of about 72 metal atoms, made self-consistent at the one k-point (¼, ¼, ¼). Each run begins with a rough one in PBEsol, which in a charged cell gives a BRMIX warning, as it starts from neutral atoms. Every run is a single point at a structure that r²SCAN relaxed in our DFT code, in a cell that a learned potential had quenched. A defect's structure is a minimum from a search about one site. It needn't be the lowest there, nor its charge the stable one. The cell has one defect for about 100 O, and a uniform background cancels any charge. Its O are matched to the perfect film's by the least movement, which also names any vacant site, and a distance from the defect is from the nearest of that site and its H. r²SCAN and LAK are meta-GGAs, and HSE06 is a screened hybrid. A quadrupole coupling, as NMR sees it, is C_Q = eQV_zz/h, where V_zz is the largest principal value in size of the electric field gradient at the nucleus, with the atoms at rest and no spin. η is that tensor's asymmetry, from 0 to 1, and near 1 the sign of C_Q means little. Q is 2.85783 for ²H, −25.58 for ¹⁷O, 772 for ¹¹⁵In, 107 for ⁷¹Ga and 122 for ⁶⁷Zn, in mb (Pyykkö, Mol. Phys. 116, 1328, 2018), the last good to 8%. The cores are frozen, so their polarisation is left out. The atoms described are any H, any hydroxyl's O, the nearest metal to any H on metal and, where electrons are trapped, the nearby metal or pair of metals whose spheres gain most s electrons in r²SCAN. Beside an H, those must also match the metals that hold the electrons in our DFT code. If that leaves no O or no metal, the most changed one is added, which is that within 4 Å whose 1s level the defect moves most, up or down. In, Ga and Zn count as bonded to O within 2.65, 2.35 and 2.5 Å, and to H within 2.45, 2.2 and 2.25, and H to O within 1.3.", "film's_making": "The film is modelled by 7 cubic, periodic and stoichiometric cells of 168 atoms, with no surface and no hydrogen of their own. A learned potential cooled each from a melt, at 10 K/ps from 1,900 to 700 K, at no pressure. 1 more of this film's cells was dropped for beginning to crystallise. r²SCAN relaxed the cells to zero pressure, though a cube keeps a shear stress of about 1 GPa, and aged them: it put a vacancy (neutral, and +2) or a proton at each O, or a hydride beside each metal atom, relaxed, undid that and relaxed again, and kept any form that was over 0.04 eV lower with no O–O or metal–metal bond. A wider search can still find lower ones. A sputtered or ALD film isn't made so, and its structure may differ.", "known_errors": "Against PySCF's r²SCAN with all electrons in 11 small molecules, the gradients at In, Ga and Zn were on average 10 to 12% too small with the usual potentials, and 2 to 4% with semicore ones, which free the next s and p shells. With either they were about 4% too small at O, and 3% too large at H. In four cells of amorphous InGaZnO₄, semicore potentials raised In's by 10%, Ga's by 9% and Zn's by 4%. No value here is corrected for that. In five defects' cells with the usual potentials, a cutoff of 600 eV or four k-points moved an element's in r²SCAN by under 1% on average. No larger cell was tried, and no second code has repeated a film.", "lab_check": "Against seven measured couplings of Zn, Ga and O in crystalline oxides and hydroxides, r²SCAN's median miss was 20%, which misses our bar of 15%, LAK's 20% and HSE06's 18%. r²SCAN's were 20 to 26% too small at three Ga, 43% at the one Zn, and up to 17% too large at three O. With semicore potentials, which we tried afterwards, its median miss was 18%. We found none at In or H, or in a film.", "series": "Quadrupole couplings: oxygen vacancies in amorphous In–Ga–Zn oxide (In:Ga:Zn = 3:1:2)", "cell": {"name": "cell 6, site 94", "atoms_with_no_defect": "In36 Ga12 Zn24 O96", "side_Å": 12.86, "film's_density_g/cm³": 6.19}, "charge": "+2", "metals_about_the_vacant_site_in_the_perfect_film": "In2GaZn", "atoms_within_4_Å_of_the_defect_or_described_below,_by_their_numbers_in_this_cell,_xyz_in_Å": "the vacant site: 0.00 0.00 0.00; O 96: -0.04 0.54 1.58; In 29: -1.58 -0.85 0.80; Ga 46: 1.40 -0.76 1.43; O 75: 0.22 -2.12 1.05; In 33: -0.90 2.38 0.68; O 76: -2.48 1.02 0.06; Zn 69: -0.68 -1.27 -2.42; O 131: 2.77 -0.56 0.31; O 146: -1.99 -1.85 -1.03; O 154: -0.54 2.52 -1.44; Zn 52: 2.57 -1.15 -1.50; O 97: 0.96 -2.28 -2.03; O 164: -1.22 0.46 -3.05; O 112: 2.17 0.33 -2.66; In 24: 0.68 1.65 -3.01; Zn 68: 2.54 2.30 1.24; In 11: 0.49 -3.63 -0.44; O 134: 0.94 3.49 0.76; In 32: -2.49 1.89 -2.17; O 94: 1.99 -1.04 3.15; In 5: 0.57 0.76 3.79; O 157: -2.70 -1.80 2.23", "about_this_form": ["The film doesn't go back once this defect is undone, so its changes include a lasting rearrangement."], "nuclei": [{"nucleus": "¹⁷O of atom 96", "is": "the most changed O within 4 Å", "neighbours_(and_how_many_O_each_metal_has)": "Ga at 1.94 Å (4 O), In at 2.22 Å (5 O), In at 2.22 Å (5 O), In at 2.30 Å (6 O)", "from_the_defect_Å": 1.67, "in_the_perfect_film": "In at 2.11 Å (6 O), In at 2.14 Å (6 O), In at 2.18 Å (6 O), In at 2.43 Å (7 O), Zn at 2.49 Å (5 O)", "moved_from_there_Å": 1.65, "in_the_perfect_film_in_r²SCAN": {"C_Q_MHz": -2.1, "η": 0.92}, "C_Q_MHz": {"r²SCAN": 2.04, "LAK": 1.88, "HSE06": 2.2}, "η": {"r²SCAN": 0.92, "LAK": 0.93, "HSE06": 0.91}}, {"nucleus": "¹¹⁵In of atom 29", "is": "the most changed metal within 4 Å", "neighbours": "O at 2.06, 2.13, 2.19, 2.22 and 2.22 Å; nearest metal Ga at 3.04 Å", "from_the_defect_Å": 1.96, "in_the_perfect_film": "O at 2.07, 2.11, 2.14, 2.16, 2.33 and 2.58 Å; nearest metal Zn at 2.94 Å", "moved_from_there_Å": 0.24, "in_the_perfect_film_in_r²SCAN": {"C_Q_MHz": 359, "η": 0.25}, "C_Q_MHz": {"r²SCAN": -81, "LAK": -81, "HSE06": -87}, "η": {"r²SCAN": 0.71, "LAK": 0.72, "HSE06": 0.67}}], "other_atoms_within_4_Å": {"columns": "the atom (and its neighbours), its distance from the defect in Å, C_Q in MHz in the perfect film in r²SCAN, the same here in r²SCAN, LAK and HSE06, and η here in r²SCAN", "rows": ["Ga 46 (4 O, was 5 O) 2.14 -6.5 20.1 20.3 21.1 0.74", "O 75 (In2Ga, was In3Ga) 2.38 -2.64 2.33 2.10 2.53 0.65", "In 33 (5 O, was 7 O) 2.63 -122 286 283 300 0.33", "O 76 (In4) 2.68 4.22 4.13 3.82 4.39 0.13", "Zn 69 (4 O) 2.81 -17.7 37.3 38.0 37.4 0.41", "O 131 (GaZn2) 2.85 4.77 4.25 3.96 4.39 0.39", "O 146 (InGaZn2) 2.91 3.14 3.58 3.40 3.73 0.42", "O 154 (In4) 2.95 2.85 3.08 2.81 3.32 0.71", "Zn 52 (4 O) 3.19 -21.0 -11.5 -11.6 -12.0 0.73", "O 97 (InGaZn2) 3.20 -2.19 1.73 1.63 -1.83 0.91", "O 164 (In3Zn) 3.32 -1.97 2.49 2.38 2.57 0.62", "O 112 (In2Zn) 3.45 5.27 5.15 4.79 5.43 0.82", "In 24 (5 O) 3.50 123 -134 -134 -143 0.96", "Zn 68 (4 O) 3.64 -25.6 26.9 27.4 -28.0 0.99", "In 11 (5 O) 3.68 -215 197 193 207 0.79", "O 134 (In3Zn) 3.70 2.13 1.76 1.56 1.95 0.30", "In 32 (6 O) 3.81 -129 159 159 166 0.94", "O 94 (In3Ga) 3.87 -3.32 3.14 2.97 3.26 0.90", "In 5 (6 O) 3.91 -105 119 119 125 0.61", "O 157 (InZn3) 3.94 -2.00 2.75 2.51 2.95 0.94"]}, "run_times": ["r²SCAN ground state, with core levels and field gradients, in VASP, 2 runs (167 to 168 atoms): 544 to 914 s each on 16 vCPUs (Intel Xeon).", "LAK ground state, with core levels and field gradients, in VASP (167 atoms): 1,450 s on 16 vCPUs (AMD EPYC).", "HSE06 ground state, with core levels and field gradients, in VASP (167 atoms): 3,152 s on 16 vCPUs (AMD EPYC)."]}